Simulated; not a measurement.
{"formula": "Ce6Pd12In5", "space_group": "P6_3/mcm", "property": "magnetic ground state among collinear orders", "method": {"name": "r²SCAN", "program": "dft", "known_error": "On compounds of Ce, Yb and the actinides in our tests, it told rightly whether a magnet has a net moment or is an antiferromagnet in 29 of 41, and gave moments to 30 of 43 that have no magnetic order. Its competing phases and elements may have used any of our builds. Put on one zero, their energies agreed within 0.13 meV per atom in nine of ten, but about one magnetic run in fifty ended in another state."}, "notes": ["The moments are spins alone, and a site's is that within a sphere whose radius is about 0.4 of its atom's shortest bond.", "The polarisation is averaged over about 0.1 eV.", "r²SCAN leaves the 4f electron of trivalent Ce at the Fermi level, which can make an insulator a metal. A partly filled 4f shell has several states in r²SCAN, and a calculation can end in one that is up to 0.1 eV per atom above the lowest.", "r²SCAN can give a metal moments that are too large, or that the real one lacks, and can choose the wrong order.", "The moment on Ce is the spin alone, without the orbital moment, which opposes the spin and is usually larger."], "caution": "Some of these results are doubtful; see the notes after them.", "values": {"magnetic_order": "ferrimagnetic", "kind_of_order_is_decided_in_this_method": false, "net_moment_μB_per_formula_unit": 1.9, "magnetisation_T": 0.046, "site_moments_μB": {"Ce": [0.88, -0.88]}, "spin_polarisation_at_fermi_level_percent": 10, "list_of_orders": [{"order": "spins opposed in none of the Ce–Ce pairs at 3.97 Å, none at 4.56 Å, 2/3 at 5.23 Å and 2/3 at 5.40 Å", "energy_meV_per_magnetic_atom": -0.5}, {"order": "the ground state's order (spins opposed in 2/3 of the Ce–Ce pairs at 3.97 Å, 1/3 at 4.56 Å, 2/3 at 5.23 Å and 2/3 at 5.40 Å)", "energy_meV_per_magnetic_atom": -0.4}, {"order": "spins opposed in 2/3 of the Ce–Ce pairs at 3.97 Å, 2/3 at 4.56 Å, 2/3 at 5.23 Å and none at 5.40 Å", "energy_meV_per_magnetic_atom": -0.3}, {"order": "spins opposed in 2/3 of the Ce–Ce pairs at 3.97 Å, 1/3 at 4.56 Å, 2/3 at 5.23 Å and all at 5.40 Å", "energy_meV_per_magnetic_atom": -0.3}, {"order": "parallel spins", "energy_meV_per_magnetic_atom": 0}]}, "structure": {"cell": {"a": 8.273, "c": 16.175}, "sites": [["Ce", "12k", 0.2772, 0, 0.1219], ["Pd", "2a", 0, 0, 0.25], ["Pd", "2b", 0, 0, 0], ["Pd", "8h", "1/3", "2/3", 0.1671], ["Pd", "12k", 0.3875, 0, 0.5722], ["In", "4d", "1/3", "2/3", 0], ["In", "6g", 0.6326, 0, 0.25]], "relaxed_in": "r²SCAN", "starting_structure": "a calculated one from the Materials Project"}, "measured": ["The measured magnetic order is antiferromagnetic (quoted by Das et al., arXiv:1905.06398, 2019).", "A real order can be non-collinear, or repeat over a longer distance than any of the few arrangements that are calculated."], "ground_state": {"method": "r²SCAN", "program": "dft", "energy_above_hull_meV_per_atom": 13}, "notes_on_the_results": {"notes": ["By their coarse meshes of k-points, the list's energies can be several meV off.", "The magnetic order is undecided, since the lowest states are too close to rank with confidence. One of them has opposed spins and no net moment, and the values are for another. Spins are opposed in 2/3 of the Ce–Ce pairs at 3.97 Å and in none at 4.14 Å.", "This is the lowest state found from 30 collinear starts. The list's distances and energies, per Ce, are from rougher runs with fewer k-points, on the structure relaxed from parallel spins. With the full k-points, and relaxed only where that promised a gain, this state lies 0.7 meV per Ce below parallel spins. Relaxing this order promised next to no gain, so its structure is the one to which the parallel start relaxed. The order that is lowest in the list has no final run to set against this one, so the pattern of the opposed spins is in doubt. The list leaves out further states, from −0.3 up."]}}